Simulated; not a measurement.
{"formula": "Y3Pd3Ga8", "space_group": "Immm", "property": "orbital make-up of the electronic states", "method": {"name": "r²SCAN, with Löwdin's projections of the states", "program": "our DFT code", "known_error": "In our tests on 61 crystals, our DFT code and VASP agreed within 0.05 eV on a centre and 1 point on a share nine times in ten, but another choice of orbitals often changes a share by 10 to 60% of itself, and typically moves a centre by 0.1 eV, or by 0.3 for an early metal's d and 0.7 for a metal's p."}, "notes": ["Our DFT code projects the states on free atoms' orbitals, made orthogonal by Löwdin's method, and our own script averages over energy, so counts and shares are approximate.", "A shell's centre is the mean energy of the middle 80% of its filled states, over all its element's atoms, and its marks are the means around their 10% and 90% points. Its count includes its share of the bonds, so a formally empty shell has one too.", "Energies are from the Fermi level, and states are counted down to −12 eV, or −17 for Y 4d, Ga 4s and Ga 4p. A shell may have gaps between its marks, so its centre is a mean and needn't be a level. Weight in a distant band can pull a mark far out, and the centre too.", "Densities of states are of both spins, and are converged to about 5%, except beside narrow peaks and in dips. Those at the Fermi level are averaged over about 0.1 eV, so beside a steep edge they take in its tail.", "The rest of the states lies in shells that aren't named, such as most elements' outer s, or in no orbital, as between the atoms. Most metals' empty p shells aren't projected on, so their neighbours' counts and shares take in part of that weight.", "The d shell of Y is wide enough to take in part of the neighbours' states, so its weight in the filled states and at the Fermi level can be too high."], "structure": {"cell": {"a": 4.195, "b": 9.809, "c": 12.266}, "sites": [["Y", "2a", 0, 0, 0], ["Y", "4i", 0, 0, 0.3171], ["Pd", "2d", 0.5, 0, 0.5], ["Pd", "4h", 0, 0.2133, 0.5], ["Ga", "8l", 0, 0.2808, 0.129], ["Ga", "8l", 0, 0.3712, 0.3344]], "relaxed_in": "r²SCAN", "starting_structure": "a calculated one from the Alexandria database"}, "values": {"filled_shells": {"Y 4d": {"electrons_per_atom": 2.0, "centre_eV": -2.69, "lower_mark_eV": -7.3, "upper_mark_eV": -0.4}, "Pd 4d": {"electrons_per_atom": 9.2, "centre_eV": -3.58, "lower_mark_eV": -5.1, "upper_mark_eV": -2.0}, "Ga 4s": {"electrons_per_atom": 1.0, "centre_eV": -7.06, "lower_mark_eV": -9.8, "upper_mark_eV": -2.5}, "Ga 4p": {"electrons_per_atom": 2.2, "centre_eV": -3.4, "lower_mark_eV": -7.9, "upper_mark_eV": -0.8}}, "states_at_the_fermi_level_per_eV_per_atom": 0.37, "mean_states_per_eV_per_atom_in_ranges_from_the_fermi_level": {"−1.5 to 0 eV": 0.43, "−0.3 to 0 eV": 0.27, "0 to 0.3 eV": 0.33, "0 to 1.5 eV": 0.34}, "shares_at_the_fermi_level_percent": {"Y 4d": 40, "Ga 4p": 34, "Pd 4d": 12, "Ga 4s": 6, "the rest": 8}, "states_at_the_fermi_level_per_eV_per_atom_of_its_element": {"Y 4d": 0.69, "Pd 4d": 0.21, "Ga 4s": 0.039, "Ga 4p": 0.22}}, "ground_state": {"method": "r²SCAN", "program": "our DFT code", "energy_above_hull_meV_per_atom": 0, "magnetic_order": "none"}, "notes_on_the_results": {"notes": ["Within 1.5 eV of the Fermi level the density of states, per eV and atom and averaged over about 0.1 eV, is highest (0.58) at +1.05 eV. Within 1.5 eV of the Fermi level it is lowest (0.14) at +0.70 eV."]}, "run_times": {"this_property": ["Our DFT code, r²SCAN single point with density of states (14 atoms, 9×9×9 k-mesh, 17×17×17 k-mesh for the density of states): 2.4 min on 16 vCPUs (AMD EPYC)."]}}